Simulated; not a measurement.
{"formula": "Cu2MgSiTeSe3", "space_group": "Cm", "property": "spontaneous polarisation and its reversal", "method": {"name": "r²SCAN, with a search for a non-polar structure from which the Berry phase could be followed, at 0 K", "program": "The DFT code, with our own scripts for that search", "known_error": "The error of these figures isn't known, since our tests against measurement counted no such run."}, "notes": ["Of four far references that were found, DFT was given only the one that a learned potential, PET-OMat, chose after relaxing each itself. No value here is the potential's.", "References were sought only in the crystal's primitive cell. An antipolar order that needs a larger cell wasn't tried, and could lie far lower, even below the crystal.", "The search can miss a real ferroelectric, as in our tests it did NaNO₂, which reverses by turning its groups.", "The values leave out spin–orbit coupling.", "The remaining notes are on the crystal's structure and ground state.", "r²SCAN puts Cu's and Ag's filled d levels too high, so such a compound's gap is typically 0.6 to 1.1 eV too narrow, and can close."], "caution": "Some of these results are doubtful; see the notes after them.", "structure": {"cell": {"a": 8.221, "b": 8.182, "c": 6.846, "beta": 125.95}, "sites": [["Cu", "4b", 0, 0.2374, 0], ["Mg", "2a", 0.4959, 0, 0.4671], ["Si", "2a", 0.9797, 0, 0.4823], ["Te", "2a", 0.3571, 0, 0.7535], ["Se", "2a", 0.885, 0, 0.7397], ["Se", "4b", 0.3611, 0.2746, 0.2292]], "relaxed_in": "r²SCAN", "starting_structure": "a calculated one from the Open Quantum Materials Database"}, "values": {"spontaneous_polarisation_μC_per_cm2": null, "switching_barrier_upper_bound_meV_per_atom": null, "polar_well_depth_upper_bound_meV_per_atom": null, "ideal_switching_field_upper_bound_MV_per_cm": null}, "ground_state": {"method": "r²SCAN", "program": "dft", "energy_above_hull_meV_per_atom": 49, "magnetic_order": "none"}, "notes_on_the_results": {"notes": ["This run failed a check, so its figures are only in these notes, as calculated, and aren't given as values. The non-polar structure that was found is so distant that, without a firm path to it, it says little of the polar well.", "No polarisation or barrier is given. The reference is a non-polar structure halfway to the reversed crystal, but it has no gap, or one under 0.15 eV, in r²SCAN (whose gaps are usually too narrow). Each atom is taken straight to a nearby place of its kind in the reversed copy, so routes on which a group turns far, and most on which layers slide, aren't tried.", "Relaxed with its symmetry held, the reference has space group P-1, and came out 491 meV per atom above the crystal.", "With its own axes and origin, it has a = 5.558 Å, b = 5.76 Å, c = 6.081 Å, alpha = 101.71°, beta = 106.18° and gamma = 106.09°, with Cu at 1a (0, 0, 0), Cu at 1g (0, 0.5, 0.5), Mg at 1e (0.5, 0.5, 0), Si at 1f (0.5, 0, 0.5), Te at 1h (0.5, 0.5, 0.5), Se at 1d (0.5, 0, 0) and Se at 2i (0.0114, 0.7555, 0.2546).", "The reference lies so high that it says little of how firmly the crystal is polar, and no depth is given for the polar well.", "The search found only far references, which take a large shear, or a shift of over 1.2 Å for some atom or 0.56 Å as a root mean square. A real crystal may well not switch by so long a route."]}, "run_times": {"this_property": ["The learned potential PET-OMat, screening of polarisation-switching paths (8 atoms, 4 paths): 20 s on 4 vCPUs (AMD EPYC).", "r²SCAN relaxation, 3 runs (8 atoms): from 20 s (4×4×4 k-mesh, 16 steps) to 74 s (560 k-points, 4 steps) on 16 vCPUs, summing to 2.1 min.", "r²SCAN single point (8 atoms, 560 k-points): 22 s on 16 vCPUs (AMD EPYC).", "Together these used 41 vCPU-minutes."]}}